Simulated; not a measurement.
{"formula": "CsMgInAs2", "space_group": "C2/m", "property": "orbital make-up of the electronic states", "method": {"name": "r²SCAN+rVV10, with Löwdin's projections of the states", "program": "our DFT code", "known_error": "In our tests on 61 crystals, our DFT code and VASP agreed within 0.05 eV on a centre and 1 point on a share nine times in ten, but another choice of orbitals often changes a share by 10 to 60% of itself, and typically moves a centre by 0.1 eV, or by 0.3 for an early metal's d and 0.7 for a metal's p."}, "notes": ["Our DFT code projects the states on free atoms' orbitals, made orthogonal by Löwdin's method, and our own script averages over energy, so counts and shares are approximate.", "A shell's centre is the mean energy of the middle 80% of its filled states, over all its element's atoms, and its marks are the means around their 10% and 90% points. Its count includes its share of the bonds, so a formally empty shell has one too.", "Energies are from the valence-band top, and states are counted down to −17 eV. A shell may have gaps between its marks, so its centre is a mean and needn't be a level. Weight in a distant band can pull a mark far out, and the centre too.", "The shares of the highest filled and the lowest empty state are means over any states that are degenerate with them. Those within 0.3 eV can differ, since a flatter band nearby can outweigh that state.", "The rest of the states lies in shells that aren't named, such as most elements' outer s, or in no orbital, as between the atoms. Most metals' empty p shells aren't projected on, so their neighbours' counts and shares take in part of that weight.", "The empty d shell of Cs isn't projected on, so the other atoms' shares take in part of that weight.", "These states are calculated without spin–orbit coupling, which would split Cs 5p and In 5p."], "caution": "The crystal's structure or ground state is in some doubt; see the notes after the results.", "structure": {"cell": {"a": 14.066, "b": 4.417, "c": 10.387, "beta": 98.34}, "sites": [["Cs", "4i", 0.1503, 0, 0.1548], ["Mg", "4i", 0.1816, 0, 0.5661], ["In", "4i", 0.4484, 0, 0.3238], ["As", "4i", 0.1232, 0, 0.7991], ["As", "4i", 0.3707, 0, 0.5612]], "relaxed_in": "r²SCAN+rVV10", "starting_structure": "a calculated one from the Alexandria database"}, "values": {"filled_shells": {"Cs 5p": {"electrons_per_atom": 6.0, "centre_eV": -8.87, "lower_mark_eV": -9.3, "upper_mark_eV": -8.7}, "In 5s": {"electrons_per_atom": 1.1, "centre_eV": -5.67, "lower_mark_eV": -10.7, "upper_mark_eV": -3.4}, "In 5p": {"electrons_per_atom": 1.8, "centre_eV": null, "lower_mark_eV": null, "upper_mark_eV": -1.1}, "As 4s": {"electrons_per_atom": 1.7, "centre_eV": -9.89, "lower_mark_eV": -11.0, "upper_mark_eV": -5.9}, "As 4p": {"electrons_per_atom": 4.3, "centre_eV": -1.66, "lower_mark_eV": -4.3, "upper_mark_eV": -0.4}}, "shares_within_0.3_eV_of_the_valence_band_top_percent": {"As 4p": 94, "In 5p": 1, "the rest": 4}, "shares_within_0.3_eV_of_the_conduction_band_bottom_percent": {"As 4p": 25, "In 5s": 18, "As 4s": 17, "In 5p": 9, "the rest": 31}, "shares_of_the_highest_filled_state_percent": {"As 4p": 96, "In 5p": 1, "the rest": 3}, "shares_of_the_lowest_empty_state_percent": {"As 4p": 20, "As 4s": 20, "In 5s": 17, "In 5p": 6, "the rest": 37}}, "ground_state": {"method": "r²SCAN+rVV10", "program": "our DFT code", "energy_above_hull_meV_per_atom": 0, "magnetic_order": "none"}, "notes_on_the_results": {"notes": ["Part of In 5p lies far down, among the s bands, which pull its lower mark down to −10.2 eV, and can pull its centre too, which comes out at −4.13 eV, so neither is given as a value.", "The highest energy at which Cs 5p holds most of the states is −8.64 eV, and the next band begins 3.05 eV above that.", "The remaining notes are on the crystal's structure and ground state.", "At its size, the gap in r²SCAN+rVV10 is typically 20 to 40% too narrow, by our tests, and can be under half the real one."]}, "run_times": {"this_property": ["Our DFT code, r²SCAN+rVV10 single point with density of states (10 atoms, 108 k-points, 1,014-point k-mesh for the density of states): 77 s on 16 vCPUs (Intel Xeon)."]}}